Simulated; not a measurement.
{"material": "amorphous In₅₆Ga₃₀Zn₁₄ oxide", "family": "amorphous oxide semiconductors", "design": {"base": "In", "second": "Ga", "second_percent": 30, "third": "Zn", "third_percent": 14, "fourth": null, "fourth_percent": 0}, "nominal_atomic_percent": {"Ga": 12.35, "In": 23.05, "O": 58.85, "Zn": 5.76}, "method": "One cell of this glass, which learned potentials quenched from the melt and DFT then relaxed. One cell's values scatter about the glass's. Springs kept the hot anions from pairing. So fast a quench leaves more disorder than a real glass has, and the composition may really crystallise or unmix. VASP then calculated the cells in r²SCAN+rVV10 at one k-point, without spin. A cell counts as relaxed if no force is over 0.15 eV/Å. A learned potential proposes how the ions follow a strain or a field, and directions in which it slides are pinned. That can leave one cell's modulus a fifth too high. The moduli are Voigt's averages, an upper bound. Neighbours are counted within 1.32 times the cation's usual distance to its three nearest anions, and their means are over the cations. The mean bond length averages each kind of bond's median. The formation energy is from the elements' crystals and molecules, whose runs had their own cutoff and k-meshes, with no correction. The electrons' responses are plain r²SCAN's. ε∞ is from our DFT code, by perturbation theory on a 3×3×3 mesh, with the cells as VASP had relaxed them. The ions' part of κ is VASP's, with Born charges from a finite field at one k-point. The spectrum is VASP's, of independent electrons on a 3×3×3 mesh, with the empty bands raised by HSE06's shift. Tauc's line is fitted where α is 30,000 to 200,000 per cm, and no gap is given where it ends well below the cells' lowest transitions. The index is at 633 nm, from our DFT code's ε∞, with that spectrum's dispersion.", "check_against_measurements": {"summary": "Against measurements on dense films and bulk glasses of oxides and oxynitrides, this method's mean error, and its root-mean-square error in a change, were: density 1% low and 5% (45 cases); Young's modulus 18% low and 21% (29 cases); index 1% high and 3% (34 cases); dielectric constant κ 3% low and 37% (76 cases); Tauc gap 13% low and 23% (31 cases, and 1 with no value). Over amorphous materials of all sorts, they were 1% high and 2% for 50 bond lengths, and 1% high and 13% for 53 coordination numbers. No formation energy or thermal conductivity was compared. Those cases had ε∞ from VASP's finite field at one k-point, so the index and κ with our DFT code's ε∞ haven't been compared with measurements.", "properties": {"density": {"bar": "met", "least_change_taken_as_resolved": "12%"}, "Young's modulus": {"bar": "missed, with an error in a change of 21% (23% among films), against a bar of 11% and 64% for predicting no change", "least_change_taken_as_resolved": "26%"}, "refractive index": {"bar": "missed, with an error in a change of 4.1% among films, against a bar of 3.5% and 19% for predicting no change", "least_change_taken_as_resolved": "7%"}, "dielectric constant κ": {"bar": "missed, with an error in a change of 37% (45% among films), against a bar of 15% and 90% for predicting no change", "least_change_taken_as_resolved": "57%"}, "mean bond length": {"bar": "missed, with an error in a change of 2.7% among films, against a bar of 2% and 22% for predicting no change", "least_change_taken_as_resolved": "4%"}, "mean coordination number": {"bar": "missed, with an error in a change of 13% (15% among films), against a bar of 10% and 69% for predicting no change", "least_change_taken_as_resolved": "17%"}}}, "atoms_in_the_cell": {"Ga": 12, "In": 24, "O": 60, "Zn": 6}, "density_g_per_cm3": 6.285, "youngs_modulus_gpa": 101.06, "mean_coordination": 5.048, "mean_bond_length_angstrom": 2.067, "formation_energy_ev_per_atom": -1.829, "static_dielectric_constant": 14.867, "refractive_index": 2.103, "bulk_modulus_gpa": 95.788, "shear_modulus_gpa": 38.16, "electronic_dielectric_constant": 4.196, "hse06_gap_between_levels_at_gamma_ev": 2.248, "failures": [], "structure_from_the_learned_potential": {"cubic_cell_side_angstrom": 10.967, "positions_angstrom": {"Ga": [[6.681, 4.184, 10.638], [3.577, 6.849, 7.125], [10.892, 8.933, 7.158], [6.031, 0.202, 5.541], [1.166, 5.738, 8.946], [8.905, 3.606, 5.242], [5.257, 1.751, 10.681], [8.978, 5.931, 3.113], [4.021, 1.093, 3.415], [4.128, 3.856, 8.865], [8.745, 5.741, 0.098], [10.066, 3.281, 9.725]], "In": [[0.964, 1.617, 4.316], [8.018, 8.561, 6.72], [9.212, 0.166, 5.028], [3.106, 5.736, 0.243], [2.0, 2.256, 0.529], [10.913, 8.755, 3.713], [0.544, 6.252, 5.669], [9.643, 3.287, 1.787], [2.564, 9.024, 9.381], [7.076, 8.937, 3.656], [5.59, 10.331, 8.446], [2.758, 9.631, 5.385], [3.541, 3.998, 5.569], [1.919, 10.075, 1.725], [5.205, 9.583, 1.022], [6.041, 6.927, 9.09], [4.878, 4.116, 2.523], [8.805, 5.554, 7.663], [8.074, 9.061, 10.686], [7.077, 1.004, 2.13], [10.33, 0.388, 8.783], [3.675, 7.096, 3.626], [2.567, 1.302, 7.458], [1.213, 4.972, 2.699]], "O": [[9.04, 1.354, 1.947], [4.998, 5.289, 4.403], [7.554, 3.932, 6.503], [2.275, 8.886, 3.431], [6.106, 2.895, 9.367], [4.183, 7.807, 8.59], [3.602, 2.231, 10.132], [8.948, 9.05, 4.661], [0.174, 3.139, 0.21], [9.213, 2.277, 8.426], [4.98, 5.158, 10.06], [7.365, 9.872, 1.712], [3.783, 7.859, 5.635], [10.176, 4.669, 6.223], [1.596, 0.247, 5.934], [8.621, 3.722, 10.852], [7.645, 5.579, 9.425], [0.75, 9.669, 8.588], [1.036, 0.416, 0.342], [7.066, 6.669, 6.997], [6.483, 0.792, 7.201], [1.728, 2.946, 5.81], [6.016, 2.844, 1.105], [4.428, 6.055, 1.865], [10.55, 6.616, 3.862], [4.303, 0.111, 4.945], [0.803, 1.896, 8.43], [3.269, 9.319, 0.333], [2.858, 3.903, 1.576], [9.876, 2.065, 5.507], [4.44, 2.749, 4.016], [0.288, 3.236, 3.143], [10.458, 4.981, 8.987], [1.776, 6.342, 7.323], [6.417, 9.36, 5.661], [5.834, 0.036, 10.41], [1.58, 7.186, 10.025], [7.272, 0.691, 4.254], [2.244, 5.571, 4.475], [10.94, 9.12, 1.631], [8.505, 4.176, 3.576], [9.814, 7.406, 7.174], [9.392, 7.437, 10.767], [10.804, 10.909, 3.708], [9.536, 10.268, 7.036], [7.543, 6.985, 3.199], [9.235, 10.706, 10.382], [3.56, 10.454, 8.06], [0.861, 8.446, 5.67], [4.482, 5.253, 7.177], [2.34, 1.006, 2.722], [2.451, 4.574, 9.532], [5.032, 0.543, 1.989], [9.948, 5.446, 1.574], [1.706, 6.59, 1.599], [3.993, 2.768, 7.358], [6.233, 7.975, 0.025], [7.108, 8.905, 8.65], [5.18, 8.455, 2.837], [7.151, 5.362, 1.058]], "Zn": [[6.168, 5.355, 5.911], [10.2, 0.031, 1.107], [7.309, 2.439, 7.873], [0.241, 7.465, 0.582], [6.206, 6.878, 1.722], [0.078, 2.95, 6.946]]}}, "structure_relaxed_by_dft": {"cubic_cell_side_angstrom": 10.932, "positions_angstrom": {"Ga": [[6.676, 4.161, 10.614], [3.586, 6.839, 7.099], [10.855, 8.897, 7.149], [5.99, 0.226, 5.53], [1.172, 5.71, 8.917], [8.873, 3.584, 5.205], [5.245, 1.718, 10.612], [8.931, 5.911, 3.084], [3.994, 1.097, 3.389], [4.146, 3.853, 8.808], [8.749, 5.719, 0.067], [10.071, 3.256, 9.689]], "In": [[0.949, 1.624, 4.32], [8.002, 8.527, 6.699], [9.179, 0.156, 5.011], [3.111, 5.716, 0.244], [2.008, 2.238, 0.501], [10.877, 8.718, 3.702], [0.545, 6.22, 5.65], [9.611, 3.273, 1.781], [2.55, 9.006, 9.363], [7.029, 8.917, 3.66], [5.55, 10.223, 8.377], [2.733, 9.613, 5.407], [3.535, 3.99, 5.54], [1.889, 10.061, 1.725], [5.186, 9.549, 1.014], [6.027, 6.89, 9.064], [4.887, 4.114, 2.512], [8.772, 5.513, 7.632], [8.039, 9.045, 10.653], [7.053, 1.015, 2.122], [10.307, 0.386, 8.784], [3.636, 7.097, 3.589], [2.559, 1.319, 7.46], [1.213, 4.949, 2.683]], "O": [[9.018, 1.345, 1.981], [4.975, 5.286, 4.392], [7.521, 3.915, 6.47], [2.258, 8.883, 3.433], [6.076, 2.894, 9.315], [4.196, 7.822, 8.562], [3.58, 2.171, 10.049], [8.909, 9.011, 4.655], [0.197, 3.152, 0.235], [9.2, 2.283, 8.364], [4.974, 5.15, 10.05], [7.346, 9.848, 1.715], [3.779, 7.846, 5.605], [10.14, 4.647, 6.196], [1.56, 0.27, 5.942], [8.606, 3.677, 10.812], [7.621, 5.542, 9.391], [0.734, 9.632, 8.594], [1.014, 0.407, 0.301], [7.051, 6.645, 6.969], [6.45, 0.779, 7.203], [1.713, 2.971, 5.805], [6.003, 2.823, 1.084], [4.429, 6.049, 1.858], [10.5, 6.588, 3.855], [4.26, 0.123, 4.932], [0.808, 1.918, 8.463], [3.248, 9.312, 0.339], [2.868, 3.888, 1.559], [9.849, 2.046, 5.481], [4.455, 2.742, 4.0], [0.264, 3.24, 3.165], [10.412, 4.985, 8.988], [1.786, 6.327, 7.3], [6.379, 9.34, 5.672], [5.812, 10.926, 10.337], [1.607, 7.152, 10.008], [7.239, 0.706, 4.242], [2.242, 5.557, 4.461], [10.887, 9.085, 1.622], [8.449, 4.146, 3.535], [9.791, 7.356, 7.158], [9.366, 7.432, 10.711], [10.776, 10.866, 3.691], [9.499, 10.236, 7.027], [7.492, 6.959, 3.233], [9.166, 10.71, 10.359], [3.52, 10.4, 7.98], [0.863, 8.413, 5.659], [4.494, 5.239, 7.19], [2.307, 1.036, 2.694], [2.456, 4.534, 9.496], [5.006, 0.543, 1.959], [9.948, 5.441, 1.555], [1.734, 6.591, 1.625], [4.008, 2.753, 7.295], [6.212, 7.937, 0.028], [7.106, 8.853, 8.626], [5.142, 8.459, 2.839], [7.173, 5.335, 1.081]], "Zn": [[6.16, 5.346, 5.871], [10.151, 0.018, 1.126], [7.288, 2.419, 7.837], [0.251, 7.435, 0.584], [6.199, 6.858, 1.718], [0.058, 2.929, 6.941]]}}, "run_times": ["r²SCAN response to a field in our DFT code, 4 runs (102 atoms): 27 to 31 s each on one H100."]}